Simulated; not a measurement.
{"formula": "Ba2Hg3Pd7O14", "space_group": "C2/m", "property": "relaxed structure and formation energy", "method": {"name": "r²SCAN", "program": "dft", "known_error": "On oxides and halides in our tests, it missed measured formation enthalpies by 0.07 eV per atom and volumes by 1% on average. Its competing phases and elements may have used any of our builds. Put on one zero, their energies agreed within 0.13 meV per atom in nine of ten, but about one magnetic run in fifty ended in another state."}, "notes": ["A learned potential took the relaxation's first steps, and DFT finished it. No distortion of lower symmetry was looked for, except any that an order of spins or orbitals brings, so the crystal may be unstable against one.", "The values with spin–orbit coupling rest on a further run, with no atom moved and the spins started along c. All the others leave it out.", "The hull is built from a list of measured and predicted phases of these elements, in the same method. Most of those were relaxed by a learned potential and then loosely by DFT, which in a few left the potential's cell as it was.", "In our tests the cohesive energies of 22 transition metals missed by 0.4 eV per atom on average, and a compound carries its elements' errors in proportion.", "The states at the Fermi level are averaged over about 0.1 eV.", "A label such as Hg1 counts that element's sites, in the structure's order.", "The formation energy is relative to bcc Ba, solid Hg, fcc Pd (ferromagnetic in r²SCAN, unlike the real metal; the moments lower that metal by about 10 meV per Pd atom) and O₂ molecules.", "Our list of phases has no other structure of this formula, so none was compared.", "Without a U, r²SCAN can turn an insulating oxide or halide with moments into a metal.", "r²SCAN can give a metal moments that are too large, or that the real one lacks, and can choose the wrong order."], "structure": {"cell": {"a": 10.615, "b": 6.285, "c": 10.943, "beta": 90.62}, "sites": [["Ba", "4i", 0.4935, 0, 0.2058], ["Hg", "2a", 0, 0, 0], ["Hg", "4i", 0.1755, 0, 0.6955], ["Pd", "2c", 0, 0, 0.5], ["Pd", "4e", 0.25, 0.25, 0], ["Pd", "4f", 0.25, 0.25, 0.5], ["Pd", "4i", 0.1687, 0, 0.2786], ["O", "4i", 0.0077, 0, 0.185], ["O", "4i", 0.3128, 0, 0.401], ["O", "4i", 0.3629, 0, 0.9914], ["O", "8j", 0.0924, 0.2152, 0.3962], ["O", "8j", 0.2527, 0.2288, 0.1843]], "relaxed_in": "r²SCAN", "before_relaxation": {"source": "a measured one from the Crystallography Open Database", "space_group": "C2/m", "cell": {"a": 10.583, "b": 6.207, "c": 10.919, "beta": 90.56}, "sites": [["Ba", "4i", 0.4968, 0, 0.2055], ["Hg", "2a", 0, 0, 0], ["Hg", "4i", 0.1746, 0, 0.6992], ["Pd", "2c", 0, 0, 0.5], ["Pd", "4e", 0.25, 0.25, 0], ["Pd", "4f", 0.25, 0.25, 0.5], ["Pd", "4i", 0.1674, 0, 0.2792], ["O", "4i", 0, 0, 0.186], ["O", "4i", 0.318, 0, 0.4], ["O", "4i", 0.368, 0, 0.993], ["O", "8j", 0.091, 0.207, 0.394], ["O", "8j", 0.249, 0.234, 0.185]]}}, "values": {"formation_energy_eV_per_atom": -0.983, "energy_above_hull_meV_per_atom": 0, "cohesive_energy_eV_per_atom": 3.83, "band_gap_eV": 0.0, "states_at_fermi_level_per_eV_per_atom": 0.12, "unenhanced_sommerfeld_coefficient_mJ_per_K2_per_mol_of_atoms": 0.28, "density_g_per_cm3": 8.4, "volume_Å3_per_atom": 14.04, "magnetic_order": "ferromagnetic", "kind_of_order_is_decided_in_this_method": true, "net_moment_μB_per_formula_unit": 0.33, "formation_energy_with_spin_orbit_eV_per_atom": -0.987, "band_gap_with_spin_orbit_eV": 0.0, "states_at_fermi_level_with_spin_orbit_per_eV_per_atom": 0.12, "dimensions_of_bonding": 3, "is_polar": false, "nearest_neighbours_Å": {"Pd–O": 1.98, "Hg–O": 2.03, "Ba–O": 2.66}, "neighbours": {"Ba": "11 O at 2.66 to 3.25 Å", "Hg1": "2 O at 2.03 Å (180° apart)", "Hg2": "3 O (2 at 2.28 and 1 at 2.36 Å) and 3 Pd (2 at 2.78 and 1 at 2.82 Å)", "Pd1 and Pd3": "4 O at 2.02 to 2.03 Å and 2 Hg at 2.78 to 2.82 Å [PdO₄ square, angles 84 to 96°]", "Pd2": "4 O (2 at 1.98 and 2 at 2.02 Å) [PdO₄ square]", "Pd4": "6 O at 1.98 to 2.04 Å [PdO₆ octahedron, angles 83 to 97°]", "O1": "1 Pd at 1.98 Å, 2 Hg at 2.03 and 2.36 Å and 2 Ba at 3.15 Å", "O2 and O4": "3 Pd at 2.02 to 2.04 Å and 1 Ba at 2.89 to 2.93 Å", "O3": "2 Pd at 1.98 Å (105° apart) and 2 Ba at 2.66 and 2.71 Å", "O5": "2 Pd at 1.99 and 2.02 Å (124° apart), 1 Hg at 2.28 Å and 2 Ba at 2.94 and 3.25 Å"}, "shortest_distances_of_other_pairs_Å": {"Pd–Pd": 3.01, "Ba–Pd": 3.55, "Ba–Hg": 3.66, "Hg–Hg": 3.84}, "lowest_mixture_of_other_formulas": [{"formula": "PdO", "space_group": "P4_2/mmc", "share_of_atoms": 0.385, "formation_energy_eV_per_atom": -0.586, "structure_is_from": "the Materials Project"}, {"formula": "BaPdO3", "space_group": "P6_3cm", "share_of_atoms": 0.385, "formation_energy_eV_per_atom": -1.664, "structure_is_by_analogy": true}, {"formula": "HgO", "space_group": "Pnma", "share_of_atoms": 0.231, "formation_energy_eV_per_atom": -0.403, "structure_is_from": "the Materials Project"}], "energy_above_that_mixture_meV_per_atom": -25}, "measured": ["Measured at an unlisted temperature: a = 10.583 Å, b = 6.207 Å, c = 10.919 Å and β = 90.56° (Hansen and Müller-Buschbaum, Zeitschrift für anorganische und allgemeine Chemie, 1992; COD 2002589). The relaxed volume is 1.8% larger. In the measured cell, the relaxed fractional coordinates put every atom within 0.09 Å of its measured place.", "Measured: volume 13.79 Å³/atom (diffraction)."], "notes_on_the_results": {"notes": ["Through its 11 O, Ba shares faces with 3 Pd, edges with 1 Ba, 3 Hg and 4 Pd, and corners with 6 Ba, 2 Hg and 6 Pd. Through its 2 O, Hg1 shares corners with 4 Ba, 2 Hg (Hg–O–Hg 122°) and 2 Pd. Through its 3 O, Hg2 shares edges with 3 Ba, and corners with 1 Hg (Hg–O–Hg 122°) and 5 Pd. Through their 4 O, Pd1 and Pd3 each share edges with 2 Pd, and corners with 4 Ba and 4 Pd (Pd–O–Pd 99 to 102°). Through its 4 O, Pd2 shares edges with 4 Ba, and corners with 2 Hg and 4 Pd (Pd–O–Pd 105 to 124°). Through its 6 O, Pd4 shares faces with 3 Ba, edges with 3 Pd, and corners with 4 Hg and 2 Pd (Pd–O–Pd 124°).", "The relaxed crystal is itself among the listed phases, one from the Materials Project, and the Materials Project or the COD lists a sample in its space group."]}, "run_times": {"relaxation_and_ground_state": ["The learned potential PET-MAD, first guess at the structure, which DFT may not use (26 atoms): 21 s on 4 vCPUs (Intel Xeon).", "r²SCAN single point, 15 runs: from 11 s (26 atoms, 48 k-points, spin-polarised, light settings) to 65 s (26 atoms, 256 k-points, spin-polarised) on 16 vCPUs (AMD EPYC), summing to 5.1 min.", "r²SCAN single point (26 atoms, 48 k-points, light settings): 17 s on 4 vCPUs (AMD EPYC).", "r²SCAN relaxation (26 atoms, 108 k-points, spin-polarised, 6 steps): 52 s on 16 vCPUs (AMD EPYC).", "r²SCAN single point with band energies (26 atoms, 256 k-points, bands at 202 k-points, spin-polarised): 2.2 min on 16 vCPUs (AMD EPYC).", "r²SCAN single point with density of states (26 atoms, 64 k-points, 512-point k-mesh for the density of states, spin-polarised): 80 s on 16 vCPUs (AMD EPYC).", "r²SCAN+SOC single point with density of states (26 atoms, 64 k-points, 512-point k-mesh for the density of states): 3.2 min on 16 vCPUs (AMD EPYC).", "Together these used 3.4 vCPU-hours."]}}